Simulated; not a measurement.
{"property": "hyperfine couplings of a paramagnetic defect, as ESR and ENDOR would see them", "host": "zinc-blende GaAs", "formula": "GaAs", "defect": "As on a site of Ga next to a vacancy of Ga", "symbol": "As_Ga–v_Ga", "charge": -2, "spin_S": "1/2", "method": "Every coupling is calculated by DFT, and not measured, in the plane-wave PAW program VASP 6.6.1 (a patched build), with the tensors as in Szász, Hornos, Marsman and Gali (Phys. Rev. B 88, 075202). Each is under its method's name: the screened hybrid HSE06; DD-PBE0, an unscreened hybrid with a share of 1/ε∞ = 0.086 of exact exchange (with ε∞ from r²SCAN in our DFT code); the meta-GGA r²SCAN; or the GGA PBEsol. With less exact exchange a trapped carrier tends to spread further. The cell has 216 sites, on r²SCAN's lattice from our DFT code, with one mean-value k-point, a cutoff of 280 eV and the PAW files As_GW and Ga_GW. The starting structure and the spin came from an earlier search over sites, shapes and spins, in r²SCAN and HSE06 in our DFT code. HSE06 relaxed it at that spin, aiming at forces under 0.05 eV/Å. Each method was then made self-consistent at that one structure and spin, from HSE06's orbitals. To show the one k-point's error, which is probably smaller in the hybrids, PBEsol was also run on a 2×2×2 Monkhorst–Pack mesh. It leaves out the frozen core's polarisation at As and Ga. No quadrupole coupling is given for Ga, as the field gradient there depends too much on the PAW file or on spin–orbit coupling. The calculation is scalar-relativistic, with no spin–orbit coupling, and so has no g shift and no orbital term. It has no vibrations either. Nuclear spins, moments and abundances are from EasySpin's table, after Stone (IAEA INDC(NDS)-0658 and 0650).", "lab_check": "For nuclei other than transition-metal guests' own, the method passed its check against 73 measured couplings of 45 centres: HSE06's median error in a coupling's size was 7%, with 65 within 30%. DD-PBE0's was 7%, r²SCAN's 10% and PBEsol's 19%. HSE06's median error in 16 measured quadrupole couplings' sizes was 8%, and 58 of 71 centres had the point group of their source's model. Signs weren't checked, and many of the measured values were read from abstracts or from others' tables. Another 8 measured centres have no finished calculation.", "known_error": "In tests in HSE06 on a few centres, the largest coupling of the atom with the most spin changed by up to 7% in a cell twice as large (5 centres, in SiC, AlN, Si₃N₄ and HfO₂), by up to 3% with a higher cutoff and finer grids (9 centres), and by under 1% when relaxed further (10). In the first two of those tests, weaker couplings changed by up to 11% and 6%. All of those were at the Γ point. For five more centres in smaller cells of InGaZnO₄, In₂O₃ and ZnO, three of them at a mean-value point, the higher cutoff and finer grids changed none by over 4%. In narrower gaps the spin reaches further, and the errors are larger: for Se⁺ in Si, in PBEsol, 512 sites on a mesh changed the nearest Si's coupling by about 20%, and a weaker one by over a factor of two. Each PAW file was tested on a few small radicals or free ions, against all-electron X2C in PySCF in the same functional, with the coupling's operator by our own code. Each isotope below has VASP's error in a for the worst test with s-like spin, and for the worst with pure p or d spin, whose a comes from polarisation alone, where there was such a test. Those errors are percentages of the all-electron HSE06 value, and a positive one lies on the side away from zero. With p or d spin, much of r²SCAN's and PBEsol's difference from HSE06 in a is this error in the core's treatment, so b and the atoms' spins compare the functionals more fairly. The field gradients weren't tested in that way. Quadrupole couplings of B, Zn, Ga, Ge and In may be somewhat off. Searching 61 defects again, with three times the random moves, found a lower state at 7 of their 183 stable charges (4%).", "definitions": "Couplings are for H = S·A·I, with the state's whole spin S, and include the sign of the isotope's magnetic moment. The isotropic part a is the contact term. The axial part b is half of the dipolar principal value of largest size, so an axial tensor has a + 2b along its axis and a − b across it. At g = 2, 28.0 MHz splits a line by 1 mT. Vzz is the electric field gradient's principal value of largest size, and η is |Vxx − Vyy|/|Vzz|. In the methods other than HSE06, b and Vzz are from the principal values whose axes lie nearest to HSE06's. An atom's spin is the net spin, in electrons, of all the space that is nearer to it than to any other atom, so a vacancy's is shared among its neighbours. The parts by angular momentum are those within its PAW sphere, which misses much of a diffuse orbital and can take in some of a neighbour's. Places are in Å from the defect's middle. They and the axes are in the Cartesian frame of the primitive cell below. A small v is a vacancy.", "structure_in_HSE06": {"in_words": "One As lies on a 4-fold site of Ga, with 4 As at 2.50 to 2.58 Å. A 4-fold site of Ga is empty, 3.96 Å from the As. A host's atom between the sites, with an empty site beside it, has sometimes just swung aside, with its bonds whole.", "atoms_as_element_x_y_z_spin": ["As 1.40 0.02 1.40 0.07", "As -0.16 1.19 -0.16 0.12", "As -2.63 1.24 -2.63 0.02", "As -2.68 -1.27 -0.16 0.00", "As -0.16 -1.27 -2.69 0.00", "As 2.83 -1.48 -0.07 0.15", "As -0.07 -1.48 2.83 0.15", "As 2.91 1.47 2.91 0.19"]}, "spin_on_all_atoms_by_element": {"HSE06": {"As": 0.83, "Ga": 0.17}, "DD-PBE0": {"As": 0.81, "Ga": 0.19}, "r²SCAN": {"As": 0.83, "Ga": 0.17}, "PBEsol": {"As": 0.78, "Ga": 0.22}, "PBEsol on the mesh": {"As": 0.79, "Ga": 0.21}}, "isotopes": {"⁷⁵As": {"I": "3/2", "γ/2π_MHz/T": 7.315, "Q_barn": 0.314, "natural_abundance_percent": 100.0, "tests_on_radicals": {"with s-like spin": {"all_electron_a_in_HSE06_MHz": 1127, "VASP's_error_percent": {"HSE06": 2, "r²SCAN": -3, "PBEsol": 3}}, "with pure p spin": {"all_electron_a_in_HSE06_MHz": -25.0, "VASP's_error_percent": {"HSE06": 43, "r²SCAN": 218, "PBEsol": -30}}, "VASP's_error_in_b_in_HSE06_percent": 1}}, "⁶⁹Ga": {"I": "3/2", "γ/2π_MHz/T": 10.248, "Q_barn": 0.171, "natural_abundance_percent": 60.108, "tests_on_radicals": {"with s-like spin": {"all_electron_a_in_HSE06_MHz": 1783, "VASP's_error_percent": {"HSE06": 1, "r²SCAN": -4, "PBEsol": 1}}, "with pure p spin": {"all_electron_a_in_HSE06_MHz": -310, "VASP's_error_percent": {"HSE06": 6, "r²SCAN": 39, "PBEsol": 2}}, "VASP's_error_in_b_in_HSE06_percent": 3}}}, "about_the_shells": "No symmetry was imposed on the runs. The approximate point group has those of the crystal's operations that keep the nearby atoms within 0.07 Å (0.2 Å in a flexible network, if its bonds match), and the main spins and their couplings within 15%, in HSE06 or on a mesh if one was run. Spins and tensors are averaged over it, since the supercell and its k-point often have less symmetry than the defect. Where they split like nuclei by more than that, the group found is too low. A shell is the nuclei of one element that lie about as far from the defect's middle and whose principal values match within about 5% of the largest, by symmetry or by chance. Its values are their mean, and its place, neighbours and axis are those of one of them. Only the defect's own atoms, those with the most spin and the most strongly coupled are given, and none that lies nearly as close to the defect's image in the next cell. The values are for one frozen structure, whose spin can be gathered on fewer atoms than ESR finds. A real centre that hops or tunnels between like distortions shows their average, and one on another of the host's sites may differ.", "approximate_point_group": "Cs", "shells": [{"nucleus": "⁷⁵As", "count": 1, "role": "the defect's own", "place_Å": "1.40 0.02 1.40", "from_the_nearest_atom_with_the_most_spin_Å": 2.58, "neighbours": "4 As at 2.50 to 2.58 Å", "spin_on_each_atom": {"HSE06": 0.067, "DD-PBE0": 0.082, "r²SCAN": 0.07, "PBEsol": 0.092, "PBEsol on the mesh": 0.089}, "spin_in_its_sphere_in_HSE06": {"s": 0.101, "p": -0.02, "d": 0.001}, "isotropic_a_MHz": {"HSE06": 2534, "DD-PBE0": 2253, "r²SCAN": 2396, "PBEsol": 1983, "PBEsol on the mesh": 2068}, "axial_b_MHz": {"HSE06": 16.8, "DD-PBE0": 13.9, "r²SCAN": 16.8, "PBEsol": 11.8, "PBEsol on the mesh": 8.54}, "principal_values_in_HSE06_MHz": [2567, 2519, 2515], "axis_of_b_in_HSE06": "0.64 -0.44 0.64", "quadrupole_coupling_eQVzz/h_MHz": {"HSE06": -64.7, "DD-PBE0": -55.7, "r²SCAN": -57.1, "PBEsol": -48.7, "PBEsol on the mesh": -52.8}, "η_in_HSE06": 0.12}, {"nucleus": "⁷⁵As", "count": 1, "role": "the one with the most spin in HSE06", "place_Å": "2.91 1.47 2.91", "neighbours": "3 Ga at 2.46 Å and 1 As at 2.58 Å", "spin_on_each_atom": {"HSE06": 0.188, "DD-PBE0": 0.164, "r²SCAN": 0.182, "PBEsol": 0.14, "PBEsol on the mesh": 0.142}, "spin_in_its_sphere_in_HSE06": {"s": 0.013, "p": 0.09}, "isotropic_a_MHz": {"HSE06": 284, "DD-PBE0": 236, "r²SCAN": 270, "PBEsol": 208, "PBEsol on the mesh": 193}, "axial_b_MHz": {"HSE06": 60.2, "DD-PBE0": 52.6, "r²SCAN": 58.6, "PBEsol": 44.8, "PBEsol on the mesh": 45.5}, "principal_values_in_HSE06_MHz": [405, 225, 223], "axis_of_b_in_HSE06": "0.58 0.57 0.58", "quadrupole_coupling_eQVzz/h_MHz": {"HSE06": 86.7, "DD-PBE0": 83.4, "r²SCAN": 81.7, "PBEsol": 81.7, "PBEsol on the mesh": 82.6}, "η_in_HSE06": 0.13}, {"nucleus": "⁷⁵As", "count": 2, "place_Å": "2.83 -1.48 -0.07", "from_the_nearest_atom_with_the_most_spin_Å": 4.19, "neighbours": "3 Ga at 2.47 to 2.51 Å and 1 As at 2.54 Å", "spin_on_each_atom": {"HSE06": 0.148, "DD-PBE0": 0.135, "r²SCAN": 0.148, "PBEsol": 0.12, "PBEsol on the mesh": 0.121}, "spin_in_its_sphere_in_HSE06": {"s": 0.009, "p": 0.071}, "isotropic_a_MHz": {"HSE06": 177, "DD-PBE0": 157, "r²SCAN": 176, "PBEsol": 148, "PBEsol on the mesh": 134}, "axial_b_MHz": {"HSE06": 47.9, "DD-PBE0": 43.5, "r²SCAN": 47.8, "PBEsol": 38.2, "PBEsol on the mesh": 39.0}, "principal_values_in_HSE06_MHz": [273, 130, 128], "axis_of_b_in_HSE06": "-0.54 0.60 0.60", "quadrupole_coupling_eQVzz/h_MHz": {"HSE06": 118, "DD-PBE0": 112, "r²SCAN": 113, "PBEsol": 109, "PBEsol on the mesh": 109}, "η_in_HSE06": 0.29}, {"nucleus": "⁷⁵As", "count": 1, "caution": "Some of these results are doubtful; see the notes after them.", "place_Å": "-2.63 1.24 -2.63", "from_the_nearest_atom_with_the_most_spin_Å": 7.84, "neighbours": "3 Ga at 2.43 to 2.44 Å", "spin_on_each_atom": {"HSE06": 0.016, "DD-PBE0": 0.019, "r²SCAN": 0.018, "PBEsol": 0.022, "PBEsol on the mesh": 0.018}, "spin_in_its_sphere_in_HSE06": {"s": 0.004, "p": 0.006}, "isotropic_a_MHz": {"HSE06": 89.8, "DD-PBE0": 92.9, "r²SCAN": 97.7, "PBEsol": 94.5, "PBEsol on the mesh": 97.8}, "axial_b_MHz": {"HSE06": 4.25, "DD-PBE0": 5.13, "r²SCAN": 5.13, "PBEsol": 5.96, "PBEsol on the mesh": 4.09}, "principal_values_in_HSE06_MHz": [98.3, 86.4, 84.7], "axis_of_b_in_HSE06": "0.59 -0.54 0.59", "quadrupole_coupling_eQVzz/h_MHz": {"HSE06": -37.9, "DD-PBE0": -30.7, "r²SCAN": -35.0, "PBEsol": -22.6, "PBEsol on the mesh": -37.0}, "η_in_HSE06": 0.09, "notes_on_the_results": {"caution": ["Between the one k-point and the mesh, PBEsol differs by over a third in this shell's quadrupole coupling, so every method is rough there."]}}, {"nucleus": "⁷⁵As", "count": 1, "place_Å": "-0.16 1.19 -0.16", "from_the_nearest_atom_with_the_most_spin_Å": 4.36, "neighbours": "2 Ga at 2.47 Å and 1 As at 2.50 Å", "spin_on_each_atom": {"HSE06": 0.116, "DD-PBE0": 0.107, "r²SCAN": 0.115, "PBEsol": 0.095, "PBEsol on the mesh": 0.113}, "spin_in_its_sphere_in_HSE06": {"s": -0.001, "p": 0.061}, "isotropic_a_MHz": {"HSE06": -44.6, "PBEsol": -6.32, "PBEsol on the mesh": -17.2}, "axial_b_MHz": {"HSE06": 43.3, "DD-PBE0": 39.4, "r²SCAN": 43.2, "PBEsol": 34.1, "PBEsol on the mesh": 40.0}, "principal_values_in_HSE06_MHz": [-89.3, -86.4, 42.0], "axis_of_b_in_HSE06": "0.67 -0.32 0.67", "quadrupole_coupling_eQVzz/h_MHz": {"HSE06": 164, "DD-PBE0": 153, "r²SCAN": 156, "PBEsol": 146, "PBEsol on the mesh": 137}, "η_in_HSE06": 0.32}, {"nucleus": "⁶⁹Ga", "count": 2, "place_Å": "7.11 5.65 1.43", "from_the_nearest_atom_with_the_most_spin_Å": 6.11, "neighbours": "4 As at 2.45 to 2.46 Å", "spin_on_each_atom": {"HSE06": 0.008, "DD-PBE0": 0.009, "r²SCAN": 0.009, "PBEsol": 0.009, "PBEsol on the mesh": 0.007}, "spin_in_its_sphere_in_HSE06": {"s": 0.003, "p": 0.004}, "isotropic_a_MHz": {"PBEsol": 68.5, "PBEsol on the mesh": 48.5}, "axial_b_MHz": {"HSE06": 1.59, "DD-PBE0": 1.55, "r²SCAN": 1.71, "PBEsol": 1.49, "PBEsol on the mesh": 1.33}, "principal_values_in_HSE06_MHz": [57.7, 53.0, 52.7], "axis_of_b_in_HSE06": "-0.32 -0.48 0.82"}, {"nucleus": "⁶⁹Ga", "count": 2, "place_Å": "-4.24 -5.69 1.43", "from_the_nearest_atom_with_the_most_spin_Å": 10.23, "neighbours": "4 As at 2.45 to 2.46 Å", "spin_on_each_atom": {"HSE06": 0.007, "DD-PBE0": 0.008, "r²SCAN": 0.008, "PBEsol": 0.008, "PBEsol on the mesh": 0.007}, "spin_in_its_sphere_in_HSE06": {"s": 0.003, "p": 0.003}, "isotropic_a_MHz": {"PBEsol": 64.0, "PBEsol on the mesh": 46.1}, "axial_b_MHz": {"HSE06": 1.32, "DD-PBE0": 1.33, "r²SCAN": 1.47, "PBEsol": 1.31, "PBEsol on the mesh": 1.11}, "principal_values_in_HSE06_MHz": [52.0, 48.2, 47.9], "axis_of_b_in_HSE06": "0.48 0.28 0.83"}, {"nucleus": "⁶⁹Ga", "count": 1, "caution": "Some of these results are doubtful; see the notes after them.", "place_Å": "-4.14 0.05 -4.14", "from_the_nearest_atom_with_the_most_spin_Å": 10.07, "neighbours": "4 As at 2.44 to 2.49 Å", "spin_on_each_atom": {"HSE06": 0.008, "DD-PBE0": 0.009, "r²SCAN": 0.009, "PBEsol": 0.009, "PBEsol on the mesh": 0.011}, "spin_in_its_sphere_in_HSE06": {"s": 0.003, "p": 0.004}, "isotropic_a_MHz": {"HSE06": 40.3, "DD-PBE0": 42.5, "r²SCAN": 44.0, "PBEsol": 43.9, "PBEsol on the mesh": 75.5}, "axial_b_MHz": {"HSE06": 1.86, "DD-PBE0": 1.99, "r²SCAN": 2.15, "PBEsol": 2.1, "PBEsol on the mesh": 1.87}, "principal_values_in_HSE06_MHz": [44.0, 38.6, 38.3], "axis_of_b_in_HSE06": "0.59 0.56 0.59", "notes_on_the_results": {"caution": ["Between the one k-point and the mesh, PBEsol differs by over a third in this shell's largest hyperfine coupling, so every method is rough there."]}}], "agreement_between_methods": {"about": "Each is against HSE06. The overlap is 1 − Σ|s − s′|/Σ(|s| + |s′|) over all atoms, and is 1 where their spins are the same. The counts and the mean are over the shells above that have a principal value of 5 MHz or more in HSE06, and the mean is of the changes' sizes, in the principal value whose axis lies nearest to that of HSE06's largest.", "DD-PBE0": {"overlap_of_the_atoms'_spins": 0.94, "shells_with_the_same_sign_of_a": "8 of 8", "same_strongest_shell": true, "mean_change_in_the_largest_principal_value_percent": 12}, "r²SCAN": {"overlap_of_the_atoms'_spins": 0.97, "shells_with_the_same_sign_of_a": "8 of 8", "same_strongest_shell": true, "mean_change_in_the_largest_principal_value_percent": 6}, "PBEsol": {"overlap_of_the_atoms'_spins": 0.87, "shells_with_the_same_sign_of_a": "8 of 8", "same_strongest_shell": true, "mean_change_in_the_largest_principal_value_percent": 24}}, "host_crystal": {"space_group": "F-43m", "primitive_cell_Å": ["2.8340 -2.8341 0.0000", "-2.8340 0.0000 -2.8340", "2.8340 2.8341 0.0000"], "supercell_matrix": [[3, 6, 3], [3, 0, 3], [3, 0, -3]], "nearest_image_Å": 17}, "run_times": ["a rough start in PBEsol or PBEsol+U, an HSE06 relaxation, and the couplings in HSE06 and then in the three other methods, and in PBEsol on a mesh, in VASP (215 atoms): 5,621 s on 32 vCPUs (Intel Xeon)."]}